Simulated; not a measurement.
{"formula": "Ba2As", "space_group": "Cmce", "property": "magnetic ground state among collinear orders", "method": {"name": "r²SCAN+rVV10", "program": "dft", "known_error": "On metals with no moment on V to Ni or in an f shell in our tests, it told rightly whether a magnet has a net moment or is an antiferromagnet in 4 of 7, gave moments to 7 of 18 that have no magnetic order, and made weak magnets' moments several times too large. Its competing phases and elements may have used any of our builds. Put on one zero, their energies agreed within 0.13 meV per atom in nine of ten, but about one magnetic run in fifty ended in another state."}, "caution": "Some of these results are doubtful; see the notes after them.", "structure": {"cell": {"a": 4.79, "b": 8.077, "c": 15.98}, "sites": [["Ba", "8f", 0, 0.1636, 0.3912], ["As", "4a", 0, 0, 0]], "relaxed_in": "r²SCAN+rVV10", "starting_structure": "a calculated one from the Alexandria database"}, "values": {"magnetic_order": "antiferromagnetic", "kind_of_order_is_decided_in_this_method": true, "net_moment_μB_per_formula_unit": 0.0, "list_of_orders": [{"order": "the ground state's order (spins opposed in 1/3 of the As–Ba pairs at 3.24 Å, none of the Ba–Ba pairs at 4.38 Å and all at 4.43 Å)", "energy_meV_per_magnetic_atom": -11.7}, {"order": "spins opposed in all of the Ba–Ba pairs at 4.38 Å and half at 4.43 Å", "energy_meV_per_magnetic_atom": -10.8}, {"order": "spins opposed in all of the Ba–Ba pairs at 4.38 Å and none at 4.43 Å", "energy_meV_per_magnetic_atom": -10.6}, {"order": "parallel spins", "energy_meV_per_magnetic_atom": 0}]}, "ground_state": {"method": "r²SCAN+rVV10", "program": "dft", "energy_above_hull_meV_per_atom": 59}, "notes_on_the_results": {"notes": ["By their coarse meshes of k-points, the list's energies can be several meV off.", "Spins are opposed in all of the As–Ba pairs at 3.23 Å and in none at 3.24 Å. Each spin is spread over several atoms or lies between them. The spin density's absolute value adds up to 0.67 μB per formula unit, and the moments within atomic spheres, without their signs, to 0.01. The state that counts as parallel spins has a net moment of 0.83 μB per formula unit. DFT often gives a metal weak moments that the real one lacks, so this one's may not be real.", "This is the lowest state found from 19 collinear starts. The list's distances and energies, per Ba or As atom, are from rougher runs with fewer k-points, on the structure relaxed from parallel spins. With the two compared states relaxed and with the full k-points, this state lies 12.1 meV per Ba or As atom below parallel spins. Most of the moment lies outside the spheres of the atoms that count as magnetic, so these energies aren't couplings between those atoms' spins. The list leaves out the starts that lost their opposed spins, or that were compared only on other k-points, and some higher states.", "In a separate calculation of its elastic constants at 0 K, a strain lowered the structure's energy, so it came out mechanically unstable. These values are for it undistorted. That separate calculation had parallel spins, on the nearly identical structure to which they relax."]}}